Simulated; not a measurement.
{"formula": "Ca12MgAg5", "space_group": "Immm", "property": "barrier to an atom's migration", "of": {"atom": "Ca", "mechanism": "vacancy", "path": "the easiest that leads in all three directions"}, "method": {"name": "r²SCAN in a supercell, on paths from nudged elastic bands in the learned potential PET-MAD", "program": "The DFT code, with UPET 0.3.1 and ASE 3.30 for the paths", "known_error": "For vacancies in eight pure metals in our tests, plain r²SCAN missed measured barriers by 0.12 eV on average."}, "notes": ["The barrier is the least energy, above the lowest form of one isolated vacancy, at which the hops that were found join into one network in three directions. The energy to make the vacancy, its binding to other defects, and zero-point motion are left out.", "The supercell has 72 atoms and repeats every 14.3 Å, with the crystal's lattice held. The vacancy is neutral, since the crystal is a metal.", "The potential's own figures come from structures that the learned potential PET-MAD relaxed and DFT didn't. The potential was trained on r²SCAN.", "An element's sites are numbered in the order in which the structure lists them.", "The search follows a limited number of forms and hops, and can miss a lower path.", "Fixed settings of the search for hops, unless a run says otherwise: BFGS relaxes the defect's forms to 0.015 eV/Å or for 150 steps, whichever comes first. Each hop is first relaxed halfway along, in up to 5 of the roomiest ways past the atoms in between. Only hops that may bear on a barrier, and a few more, get a band, by one of those ways. Another way gets one only if its middle lies below that band's top, so a lower way can be missed. A band starts with 5 to 9 images between its ends, and has springs of 1 eV/Å² and the improved tangent. FIRE moves it to 0.3 eV/Å or for 25 steps, and then, with its top image climbing and looser limits for the others, to 0.04 eV/Å or for 80 steps. A band that passes a resting place is split there. A top image that hasn't settled is then moved on its own, by BFGS. A hop is given up if its ends relax to other places, if over 0.12 eV/Å is left on its top image, or if an atom jumps over 2.2 Å between images. In a larger cell BFGS relaxes each form and saddle to 0.01 eV/Å or for 110 steps, with a saddle kept from moving along its unstable mode, or along its band if none is found. It counts as lost there if its fastest atom's distance to one of its 4 nearest neighbours changes by over 0.3 Å. Any band still running 120 minutes into the search is stopped, and so is any relaxation at 180 minutes.", "Fixed settings of the denser bands in PET-MAD: up to 12 hops that still have no saddle, and may decide the easiest path or the barrier that was asked for, get such bands from two starts, and keep the lower. Those have 7 to 35 images between their ends, whatever number the run has set, and springs of 5 eV/Å². FIRE moves them whole for up to 250 steps, and only then do their top images climb, by BFGS. They are given up 220 minutes into the search, and in this potential the search's other two limits on time are 180 minutes longer than usual.", "Fixed settings of DFT's correction of a hop: it takes up to 10 quasi-Newton steps, which start from the potential's force constants and move no atom over 0.2 Å. They end once the next is predicted to change the energy by under 0.02 eV, or 0.06 after the last that is allowed, and that change is added. A saddle whose first forces reach 0.15 eV/Å (rms) is also tested by a step off it, if any step is left."], "caution": "Some of these results are doubtful; see the notes after them.", "structure": {"cell": {"a": 9.967, "b": 10.224, "c": 11.36}, "sites": [["Ca", "8l", 0, 0.1918, 0.2662], ["Ca", "8m", 0.3045, 0, 0.1699], ["Ca", "8n", 0.2172, 0.3191, 0], ["Mg", "2a", 0, 0, 0], ["Ag", "2c", 0.5, 0.5, 0], ["Ag", "4h", 0, 0.3475, 0.5], ["Ag", "4j", 0.5, 0, 0.3753]], "relaxed_in": "r²SCAN", "starting_structure": "a calculated one from the Alexandria database"}, "values": {"barrier_in_all_three_directions_eV": 0.47, "hops_calculated_in_DFT": [{"between": "Ca1 and Ca1", "length_Å": 3.92, "direction": "along b", "saddle_above_the_lowest_form_eV": 0.33}, {"between": "Ca1 and Ca3", "length_Å": 3.87, "saddle_above_the_lowest_form_eV": 0.37}, {"between": "Ca1 and Ca3", "length_Å": 3.94, "saddle_above_the_lowest_form_eV": 0.47}], "energy_above_the_lowest_form_eV": {"Ca1": 0.0, "Ca2": 0.16}, "neighbours_of_the_moving_atom": {"at_the_limiting_saddle": "1 Ag at 3.01 Å and 1 Mg at 3.34 Å", "nearest_other_atom_there": "Ca at 3.64 Å", "nearest_Ag_there_had_they_not_moved": "2.65 Å", "nearest_Ag_when_it_is_on_its_lattice_site": "4 at 3.18 to 3.37 Å"}, "by_the_learned_potential_alone": {"barrier_in_all_three_directions_without_size_correction_eV": 0.48, "energies_along_the_limiting_hop_without_size_correction_eV": [0.0, 0.09, 0.24, 0.36, 0.45, 0.48, 0.4, 0.29, 0.24], "limiting_hop_bows_by_Å": 0.2}}, "ground_state": {"method": "r²SCAN", "program": "dft", "energy_above_hull_meV_per_atom": 19, "magnetic_order": "none"}, "notes_on_the_results": {"notes": ["As the potential relaxes it in this supercell, without DFT, the vacancy is lowest at Ca1. It is 0.13 eV higher at Ca2 and 0.25 eV higher at Ca3.", "For the vacancy, DFT's energy is that of a structure which the potential relaxed and DFT didn't, since DFT's forces on it were already small. Only hops between Ca's own sites were tried, though in an alloy a path through another element's may be lower.", "The barrier isn't corrected for the strain between the defect and its periodic copies, which is often worth 0.1 eV. The potential's correction, from a cell of 288 atoms (20.4 Å), wasn't applied, since not every form and saddle could be followed into that cell.", "On the potential's vacancy and saddle, r²SCAN found forces of 0.05 eV/Å (rms). Relaxing the saddle in r²SCAN moved atoms by up to 0.20 Å. That took 1 step for the saddle.", "Of 16 candidate hops, the potential has a finished band for 8. With no correction for the cell's size, it has the limiting hop's top at 0.48 eV. The lowest hops that this calculation left to the potential are one from Ca2 to Ca2, of 3.86 Å along c, with its top at 0.36 eV; one from Ca1 to Ca2, of 3.78 Å, at 0.44 eV; one from Ca3 to Ca3, of 3.70 Å along b, at 0.48 eV. Those with no finished band include one from Ca2 to Ca3, of 3.89 Å, whose roughly relaxed middle lies at 1.05 eV.", "The easiest path, which crosses the crystal along c, takes 0.46 eV, by a calculation that rests partly on structures which only the potential relaxed.", "In the supercell the potential has 0.45 eV for the saddle that limits its own easiest path, and on the same structures, with no atom moved, a second potential, PET-OMat, has 0.31 eV."]}, "run_times": {"this_property": ["The learned potential PET-MAD, relaxations and nudged elastic bands for a vacancy's hops, then single points of the smaller cell in PET-OMat (71 atoms, at least 8 paths, minima and saddles relaxed again with 287 atoms): 9.5 min on 16 vCPUs (AMD EPYC).", "The learned potential PET-MAD, finite-difference Hessian to precondition DFT's steps, 5 runs (71 atoms): 53 to 63 s each on 4 vCPUs (AMD EPYC), summing to 5.0 min.", "r²SCAN single point, 10 runs (71 atoms, 3×3×3 k-mesh): 51 s to 2.9 min each on 16 vCPUs, summing to 16 min.", "Together these used 7.2 vCPU-hours."]}}